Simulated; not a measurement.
{"formula": "MgZnRhO4", "space_group": "Imma", "property": "surface energy and work function", "of": {"face": "(1 1 0)", "termination": "half a plane of Zn, with MgRhO4 at 1.06 Å beneath it as cut"}, "method": {"name": "r²SCAN on a slab", "program": "dft", "known_error": "In our r²SCAN tests on four faces of Fe and Ni, work functions were 0.25 to 1.0 eV too low, and Fe's mean surface energy matched measurement; other magnets' are untested."}, "notes": ["The slab was started in the crystal's magnetic order, and no other was tried at the face.", "The surface stress is rough: in our test on one face of a metal, it went from 0.8 to 1.9 N/m with the mesh and the thickness.", "The moments are sizes, for each element's outermost atoms, however deep those lie. Each is within a sphere whose radius is about 0.4 of its atom's shortest bond, so a change in that bond at the face changes the value by that alone.", "The cut leaves half of one plane on each side, and a face that ends in a whole plane can have very different values.", "The slab is bare and stoichiometric. A learned potential (PET-OMat) chose its cut and starting positions, from which r²SCAN relaxed it. A reconstruction may have been missed, and no other thickness was tried.", "The remaining notes are on the crystal's structure and ground state.", "Without a U, r²SCAN can turn an insulating oxide or halide with moments into a metal.", "r²SCAN can give a metal moments that are too large, or that the real one lacks, and can choose the wrong order."], "caution": "Some of these results are doubtful; see the notes after them.", "structure": {"cell": {"a": 5.886, "b": 6.082, "c": 8.403}, "sites": [["Mg", "4c", 0.25, 0.25, 0.25], ["Zn", "4e", 0, 0.25, 0.6413], ["Rh", "4a", 0, 0, 0], ["O", "8h", 0, 0.0172, 0.2339], ["O", "8i", 0.2278, 0.25, 0.0025]], "relaxed_in": "r²SCAN", "starting_structure": "a calculated one from the Alexandria database", "slab": {"atoms": 84, "thickness_A": 12.7, "surface_cell": {"a": 8.4, "b": 8.46, "gamma": 90.0}}}, "values": {"surface_energy_J_per_m2": 1.44, "work_function_eV": 4.99, "tensile_surface_stress_averaged_over_directions_N_per_m": 0.1, "outer_atoms_move_out_from_slab_middle_A": {"Zn": -0.86}, "moment_within_spheres_of_topmost_atoms_μB": {"Rh": 0.58}, "their_moment_within_spheres_in_the_crystal_μB": {"Rh": 0.51}}, "ground_state": {"method": "r²SCAN", "program": "dft", "energy_above_hull_meV_per_atom": 15, "magnetic_order": "antiferromagnetic", "kind_of_order_is_decided_in_this_method": false}, "notes_on_the_results": {"notes": ["Relaxing moves Zn atoms by up to 1.1 Å, so the values are of a face that has rearranged, and may no longer end as it was cut.", "The slab has a gap of 0.11 eV, at whose middle the Fermi level is taken.", "The cut breaks 5.6 Mg–O (2.05 Å), 5.6 Rh–O (2.03 Å) and 5.6 Zn–O (1.93 to 2.01 Å) bonds per nm², for the two new faces together.", "Another cut of this face gives 1.46 J/m², as the mean of its two sides.", "The remaining notes are on the crystal's structure and ground state.", "The magnetic order is undecided, since the lowest states are too close to rank with confidence.", "The ground state leaves out spin–orbit coupling, which is strong on Rh, and can change or remove the moments, and with them the order and any gap."]}, "run_times": {"this_property": ["The learned potential PET-OMat, first guess at the structure, which DFT may not use (14 atoms): 10 s on 4 vCPUs (AMD EPYC).", "The learned potential PET-OMat, screening and relaxations of candidate slabs, 3 runs (at most 96 atoms): from 3.8 min (1 face) to 6.6 min (12 faces) on 16 vCPUs (AMD EPYC), summing to 15 min.", "r²SCAN relaxation in a fixed cell, 7 runs (spin-polarised, cell with vacuum): from 1.7 min (42 atoms, 49 k-points, 6 steps) to 11 min (84 atoms, 25 k-points, 9 steps) on 16 vCPUs, summing to 38 min.", "r²SCAN single point, 14 runs (spin-polarised): from 48 s (14 atoms, 1,400 k-points) to 9.5 min (84 atoms, 60 k-points, cell with vacuum) on 16 vCPUs, summing to 49 min.", "r²SCAN single point with band energies (84 atoms, 49 k-points, bands at 20 k-points, spin-polarised, cell with vacuum): 22 min on 16 vCPUs (Intel Xeon).", "Together these used 33 vCPU-hours.", "These runs were for 7 cuts of its faces together."]}}